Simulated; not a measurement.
{"material": "amorphous Lu₀.₈Hf₀.₂O₁.₆ on Ge", "family": "amorphous insulators on silicon, germanium and other cubic channels", "design": {"channel": "Ge", "host": "Lu", "guest": "Hf", "share": 0.2, "nitrogen": 0}, "what": "band alignment of amorphous Lu₀.₈Hf₀.₂O₁.₆ and Ge(001), as the mean of 10 stacks", "method": "A stack is periodic, with two abrupt interfaces on Ge(001), and has no native oxide, interlayer, hydrogen or fixed charge. The insulator has just enough extra anions to take the electrons of the faces' cut bonds. The insulator was melted and quenched between the faces by the learned potential PET-MAD, with every mass set to 25 u, under restraints that keep the channel whole, its back bonds free of anions, the anions apart and the film unpolarised. Then r²SCAN relaxed it for up to about eight steps at one k-point, with the channel's inner planes held, and lined up the two sides by the potentials at their atoms. The insulator's edges are medians over 6 cells of the glass alone, which PET-MAD quenched and r²SCAN relaxed. They are from PBE0 with 1/ε∞ of exact exchange, in one snapshot of PET-MAD's zero-point and 300 K vibrations. The channel's edges are HSE06's at r²SCAN's lattice, with the valence edge raised as spin–orbit coupling raises r²SCAN's. The code is our DFT code, but for the channel's lattice and spin–orbit shift and the glass's ε∞, which are VASP's. The optical permittivity is from r²SCAN in VASP.", "check_against_measurements": {"summary": "This method failed its check, against internal photoemission from one group on 12 channels and photoemission from seven groups on silicon. Between channels, a change in the insulator's conduction edge over the channel's valence edge was 0.68 eV off (root mean square), where 0.5 was allowed and predicting no change gives 0.70. A change of insulator was 0.69 eV off for electrons, against 0.64, and 0.87 for holes, against 0.92. Without silica, both were about twice as far off as predicting no change. Against internal photoemission, the conduction edges of insulators other than silica lay 0.5 eV too low on silicon, on average, and 0.5 eV too high on germanium. Barriers for holes were 0.7 eV too high on average, and Al₂O₃'s and HfO₂'s on silicon 0.9 to 2.3 eV too high. Nine of the alloy channels weren't compared, SiGe among them. The channel's gap, which the barrier for electrons subtracts, is unchecked, as are the density, the permittivity and the bonds.", "properties": {}}, "caveats": ["The potential feels no long-range field, and it sets where the ions near the interface end up, and so the interface's dipole. Melting eight pairs again in r²SCAN moved their mean barriers by up to 0.7 eV, and the standard errors leave that out.", "A stack has a gap if r²SCAN gives it over 0.3 eV at its one k-point. The others are averaged in, and the mean is unsound if they are the majority.", "By our own rule, a cell is partly crystallised if its cations' strongest Bragg peak is over half a perfect crystal's. Glassy ones have 0.15 to 0.4 of it, and some lie between.", "The hybrid's gaps of these glasses can miss those of real films by about 2 eV either way. Silica's is 9.9 eV against a measured 8.9 (Afanas'ev and Stesmans, 2000)."], "percent_of_stacks_with_a_gap": 100.0, "channel_gap_ev": 0.618, "values": {"electron_barrier_ev": 2.73, "hole_barrier_ev": 2.466, "insulator_gap_ev": 5.814, "density_g_cm3": 9.292, "optical_permittivity": 3.752}, "standard_errors_of_sampling": {"electron_barrier_ev": 0.115, "hole_barrier_ev": 0.105, "insulator_gap_ev": 0.093, "density_g_cm3": 0.114, "optical_permittivity": 0.042}, "standard_deviation_between_stacks_ev": 0.294, "with_the_glass_edges_from": {"r2scan": {"electron_barrier_ev": 2.184, "hole_barrier_ev": 1.217}, "hse06": {"electron_barrier_ev": 2.483, "hole_barrier_ev": 2.057}, "dielectric_dependent_pbe0_at_rest": {"electron_barrier_ev": 2.868, "hole_barrier_ev": 2.574}}, "partly_crystallised_but_counted_with_the_rest": {"stacks": "1 of 10", "cells_of_the_glass": "3 of 6"}, "definitions": "The barrier for holes is the channel's valence edge less the insulator's, and that for electrons is the insulator's conduction edge less the channel's. By our own rule, the glass's valence edge passes over one filled level for every 20 anions, which in oxides usually puts it 0.2 to 0.7 eV under the highest, and with nitrogen can put it further. Its conduction edge passes over up to as many empty levels that are spread over fewer than ten atoms.", "run_times": ["r²SCAN and HSE06 on the channel's crystal in our DFT code (8 atoms): 44 s on 16 vCPUs (Intel Xeon).", "melt, quench and vibrations of the glass with PET-MAD, 6 runs (104 atoms): 2,492 to 2,646 s each on 4 vCPUs (AMD EPYC).", "r²SCAN relaxation of the glass in our DFT code, 6 runs (104 atoms): 141 to 782 s each on 16 vCPUs (AMD EPYC, Intel Xeon).", "levels of the glass in our DFT code, once with HSE06 and twice with dielectric-dependent PBE0, 6 runs (104 atoms): 577 to 1,160 s each on 16 vCPUs (AMD EPYC, Intel Xeon).", "melt and quench of the insulator on the channel with PET-MAD, 10 runs (221 atoms): 728 to 1,458 s each on 16 vCPUs (AMD EPYC, Intel Xeon).", "r²SCAN relaxation of the stack in our DFT code, 10 runs (221 atoms): 308 to 902 s each on 16 vCPUs (AMD EPYC, Intel Xeon)."]}